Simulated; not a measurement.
{"step": "Al(CH3)2(Cp)* → Al(CH3)(Cp)* + CH3*", "abbreviations": {"Cp": "cyclopentadienyl, C5H5"}, "face": "γ-TiAl(110)", "about": "Part of a network of reactions for the thermal atomic layer deposition of TiAl on itself. The slab was cut from the crystal at rev-vdW-DF2's lattice (a = 2.808, c = 4.064 Å), and is 8.4 Å thick, with its lowest 57% of atoms held and Al outermost. Its indices are those of the usual four-atom cell, whose a is √2 times that one. In rev-vdW-DF2 it had the lowest surface energy, by only 1 to 3%, of 8 endings of 5 low-index faces that aren't polar, each in its smallest cell, at chemical potentials midway between those of the film's equilibria with its two neighbouring solids. In rev-vdW-DF2's tests of this slab with Cl, CO and an adatom, a finer k-mesh than the energies' moved an energy of adsorption by up to 0.02 eV (1.3%), a wider cell (where the site was the same) by 0.02 eV (1.4%), and more held layers by 0.09 eV (6.0%), where the percentages are of those energies' mean size. The film is taken to be this form of the crystal, though it may grow in another, or be amorphous. The clean slab has no moment in rev-vdW-DF2, but r²SCAN+rVV10 has a magnetic state that is 5 meV an atom lower, which isn't used.", "method": "Plane-wave PAW DFT in our DFT code. rev-vdW-DF2 made the structures and vibrations, from starts that learned potentials proposed, and r²SCAN+rVV10, optB88-vdW and RPBE are single points on those structures. optB88-vdW is close kin to rev-vdW-DF2, so their agreement shows little, and RPBE has no dispersion, so it binds large fragments too weakly. A star marks what is adsorbed. Each fragment is alone in its cell on a clean face, where a film that grows is crowded and rough. Energies are electronic, with no zero-point energy unless they say so. The slab is Al48Ti36, with its lowest 48 atoms held, in a cell of 1.37 nm² by 25 Å, with a dipole correction. Its k-mesh is 2×2 shifted for structures and 3×3 for energies, which are extrapolated from a Gaussian smearing of 0.2 eV. Each energy had a search for lower electronic states. rev-vdW-DF2's also tested for a magnet, and the other methods have spin only where it found one. Wavenumbers are with the slab held still, so by the reduced mass the stretch of a bond to one of its atoms is too low, by up to about half where that atom is much the lighter. Reactants and products are each at their lowest found, and apart, from runs that aren't among those timed here. Free molecules and solids were relaxed in rev-vdW-DF2 too, in cells and meshes of their own, and each method has one cutoff for them and the slab. Atoms count as bonded within 1.22 times the sum of their covalent radii plus 0.1 Å, and hollows of different stacking aren't told apart.", "search": "The learned potential PET-MAD began 18 scans and 40 guesses with the bonds half made, and refined the lowest, which it also tried at 24 other places. Another learned potential climbed from 32 copies of the lowest tops. DFT tried 2 of the lowest paths, and a lower one may exist. Moves between sites and conformers are taken to be faster than the step. One calculator jumped between all these structures, which is the likely cause of any warning on its trajectory's energy.", "known_errors": ["Against 15 barriers of small molecules on Ru, Rh, Ir and NiAl, derived from measurements (three are those of functionals that match molecular beams, one of them RPBE), the mean absolute error was 0.41 eV (46% of the mean size) in rev-vdW-DF2, 0.50 (55%) in r²SCAN+rVV10, 0.35 (39%) in optB88-vdW and 0.16 (18%) in RPBE. On average rev-vdW-DF2 put the 7 from the gas 0.56 eV (77%) too low, the 5 splittings on the surface 0.29 eV (31%) too low and the 3 recombinations 0.28 eV (22%) too high. In rev-vdW-DF2, 29 differences between them of over 0.2 eV (0.87 on average) were 58% off, and 86% had the right sign. So rev-vdW-DF2 missed our pass mark (0.2 eV and 25%, with differences under 50% off and 85% right in sign). RPBE met it. Trends between faces are barely tested. No measured case had a halogen, a precursor or a large ligand, or was on Mo or a silicide.", "In all 26 whole reactions that were checked against tabulated enthalpies (of metal halides, carbonyls and RuO₄), all four methods put the way from the gaseous precursor to the film too far uphill, by a mean 1.6 to 1.9 eV a molecule (47% to 57% of the mean size). Their spread doesn't show this error, and how it's shared among the steps is unknown.", "A random 162 steps were searched again on PET-MAD alone, about three times as hard and from another seed. In rev-vdW-DF2 its top was over 0.1 eV lower (about 14% of a typical barrier) in 24, and that much higher in 11. Only 10 of the lower ones were converged saddles that lead to the products, and those were at most 0.5 eV lower.", "As a test of the program alone, VASP made r²SCAN+rVV10 single points on the same structures for 1099 steps of smaller fragments without spin. Its barriers differed from our DFT code's by a mean 0.004 eV (0.6% of their mean size), and by at most 0.03."], "outcome": "The top is a saddle that was converged on DFT's forces, with a negative curvature along its mode. DFT relaxations from its two sides gave the structures before and after it. Those could stop at 0.05 eV/Å, so either may be a shelf and no true minimum.", "top_above_the_reactants_eV": {"rev-vdW-DF2": 0.0, "r²SCAN+rVV10": 0.02, "optB88-vdW": -0.01, "RPBE": -0.01, "range": "0.03 eV, of values near zero (0.03 eV without RPBE)"}, "top_above_the_free_molecule_eV": {"rev-vdW-DF2": -1.13, "r²SCAN+rVV10": -1.27, "optB88-vdW": -1.1, "RPBE": 0.11, "range": "1.38 eV, 153% of their mean size (0.17 eV without RPBE)", "signs": "differ, but only by RPBE's"}, "reaction_energy_eV": {"rev-vdW-DF2": -0.07, "r²SCAN+rVV10": -0.01, "optB88-vdW": -0.08, "RPBE": -0.25, "range": "0.24 eV, 234% of their mean size (0.07 eV without RPBE)", "signs": "too near zero to tell"}, "rates": {"about": "By transition-state theory, at kT/h over the highest in free energy of the top and the two sides, with no tunnelling, diffusion or count of equivalent paths. Where two fragments meet, a constant is per site, and is to be multiplied by both coverages. The adsorbate's atoms vibrate harmonically on a rigid slab, with imaginary modes and those under 50 cm⁻¹ raised to that, which understates the entropy of what is loosely bound.", "°C": [200, 300, 400], "forward": {"rev-vdW-DF2_zero_point_change_to_the_top_eV": -0.01, "rev-vdW-DF2_prefactor_over_the_top_at_300_°C_per_s": "2.6e+12", "log10_rate_constant_per_s": {"rev-vdW-DF2": [12.4, 12.5, 12.5], "r²SCAN+rVV10": [12.2, 12.3, 12.3], "optB88-vdW": [12.5, 12.5, 12.5], "RPBE": [12.5, 12.5, 12.5], "range": [0.3, 0.2, 0.2], "range_without_RPBE": [0.3, 0.2, 0.2]}}, "backward": {"rev-vdW-DF2_zero_point_change_to_the_top_eV": 0.01, "rev-vdW-DF2_prefactor_over_the_top_at_300_°C_per_s": "1.7e+11", "log10_rate_constant_per_s": {"rev-vdW-DF2": [10.4, 10.5, 10.6], "r²SCAN+rVV10": [10.8, 10.9, 10.9], "optB88-vdW": [10.3, 10.5, 10.6], "RPBE": [8.5, 9.0, 9.3], "range": [2.3, 1.9, 1.6], "range_without_RPBE": [0.5, 0.4, 0.3]}}, "from_the_gas": {"about": "Of an ideal gas that is trapped at every collision, and then either leaves or takes this step, on 15 sites a nm².", "collisions_per_site_and_s_at_10_Pa": [7300.0, 6600.0, 6100.0], "log10_chance_per_collision": {"rev-vdW-DF2": [0.0, 0.0, 0.0], "r²SCAN+rVV10": [0.0, 0.0, 0.0], "optB88-vdW": [0.0, 0.0, 0.0], "RPBE": [-8.4, -8.0, -7.8], "range": [8.4, 8.0, 7.8], "range_without_RPBE": [0.0, 0.0, 0.0]}}}, "in_rev-vdW-DF2": {"apart": {"Al(CH3)2(Cp)*": "Al to 2 Al and 1 Ti; C to 1 Al (×2)", "Al(CH3)(Cp)*": "Al to 3 Al and 1 Ti; C to 1 Al", "CH3*": "C to 1 Al"}, "along_the_path": {"before": {"eV_against_the_top_on_the_structures_mesh": 0.0, "parting_Al1–C6_Å": 2.18, "bonded": "Al to 2 Al and 1 Ti; C to 1 Al (×2)"}, "top": {"eV_against_the_top_on_the_structures_mesh": 0.0, "parting_Al1–C6_Å": 2.35, "bonded": "Al to 2 Al and 1 Ti; C to 1 Al"}, "after": {"eV_against_the_top_on_the_structures_mesh": -0.14, "parting_Al1–C6_Å": 3.34, "bonded": "Al to 3 Al and 1 Ti; C to 1 Al (×2)"}}, "at_the_top": {"bonds_to_the_slab_Å": {"Al1–Al(s)": [2.64, 2.67], "Al1–Ti(s)": [2.81], "C6–Al(s)": [2.15]}, "own_bonds_Å": {"Al1–C2": 2.06, "Al1–C6": 2.35, "Al1–C12": 2.14, "C10–C12": 1.44, "C12–C14": 1.45, "C14–C16": 1.39, "C10–C18": 1.4, "C16–C18": 1.44}, "bader_charge_e": -1.02, "bader_charges_e": {"Al1": 1.31, "C2": -0.73, "C6": -0.84, "C10": -0.12, "C12": -0.44, "C14": -0.1, "C16": -0.1, "C18": -0.2}, "work_function_eV": {"clean": 4.29, "with_it": 3.99}, "d_band_centre_of_the_bonded_atoms_when_clean_eV": 1.13, "largest_move_of_a_slab_atom_Å": 0.2, "wavenumbers_cm-1": "38 62 74 86 112 123 148 151 167 187 198 205 248 267 357 373 494 520 570 590 605 627 658 736 760 765 819 826 859 875 976 997 1044 1059 1108 1167 1186 1236 1319 1368 1384 1390 1399 1405 1408 1458 2886 2912 2933 2967 2988 3012 3067 3112 3119 3127 3137", "structure_Å": "Al1 0.00 0.00 1.58; C2 0.99 1.54 2.54; H3 0.41 2.47 2.47; H4 1.00 1.21 3.59; H5 2.04 1.80 2.33; C6 1.51 -1.64 2.34; H7 2.51 -2.10 2.26; H8 0.83 -2.43 2.69; H9 1.64 -0.89 3.14; C10 -2.12 -1.59 2.83; H11 -1.79 -2.63 2.87; C12 -1.32 -0.45 3.20; H13 -0.51 -0.53 3.93; C14 -2.21 0.70 3.13; H15 -1.93 1.72 3.40; C16 -3.44 0.28 2.65; H17 -4.31 0.91 2.47; C18 -3.39 -1.15 2.47; H19 -4.24 -1.78 2.19; Ti(s) -0.44 -0.11 -1.19; Al(s) 1.66 1.34 -0.02; Al(s) 1.64 -1.54 0.20"}}, "notes": ["In RPBE the reactant lies above the free molecule at this structure, so that method's rates here mean little.", "No barrier was sought between the gas and its adsorbed state."], "doubts": ["Some of these results are doubtful; see the notes after them."], "notes_on_the_results": {"doubts": ["On a rigid slab the saddle has no imaginary mode, so its lowest one is left out of the rates."]}, "run_times": ["a search for a fragment's poses with the learned potential PET-MAD (103 atoms): 1,214 s on 16 vCPUs (Intel Xeon).", "a search for a step's saddles with the learned potential PET-MAD (103 atoms): 1,245 s on 16 vCPUs (Intel Xeon).", "rev-vdW-DF2 search for a saddle and its ends in our DFT code, with the learned potential PET-MAD choosing the steps (103 atoms): 525 s on 16 vCPUs (AMD EPYC).", "rev-vdW-DF2 relaxation of a slab in our DFT code (84 atoms): 24 s on 16 vCPUs (AMD EPYC).", "rev-vdW-DF2 single point on a slab in our DFT code, with a search for lower electronic states, 3 runs (84 to 103 atoms): 22 to 299 s each on 16 vCPUs (AMD EPYC).", "r²SCAN+rVV10 single point on a slab in our DFT code, with a search for lower electronic states, 2 runs (84 to 103 atoms): 85 to 333 s each on 16 vCPUs (AMD EPYC, Intel Xeon).", "optB88-vdW single point on a slab in our DFT code, with a search for lower electronic states, 2 runs (84 to 103 atoms): 35 to 85 s each on 16 vCPUs (AMD EPYC, Intel Xeon).", "RPBE single point on a slab in our DFT code, with a search for lower electronic states, 2 runs (84 to 103 atoms): 26 to 86 s each on 16 vCPUs (AMD EPYC, Intel Xeon).", "searches for saddles and their ends with a learned potential, and not DFT (103 atoms): 25 s on one shared H100.", "rev-vdW-DF2 force constants of an adsorbate by finite differences in our DFT code, 4 runs (103 atoms): 343 to 796 s each on 16 vCPUs (AMD EPYC)."]}